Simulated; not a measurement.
{"formula": "Zn3MnS4", "space_group": "P3m1", "property": "lattice thermal conductivity", "of": {"temperature_K": 600}, "method": {"name": "the phonons' Boltzmann equation with three-phonon, four-phonon and isotope scattering but none by spins, and wave-like tunnelling between branches, on forces from r²SCAN", "program": "The DFT code, phono3py 4.13 and FourPhonon 1.3, with our own scripts for the force constants", "known_error": "In our test of r²SCAN near 300 K on 7 crystals with such strongly damped phonons, it was typically a factor of 1.4 from the measured value, and mostly too low. None of those was a metal or a magnet, or held hydrogen."}, "notes": ["The crystal is taken as perfectly ordered, and any mixing of its elements on one kind of site, as in a solid solution, would usually lower the conductivity, and greatly if their masses differ widely.", "The conductivity is a mean over directions, for the perfect lattice as it is at 0 K, whether or not that survives to this temperature.", "The force constants were fitted to the forces in 44 randomly displaced supercells, with Born charges found by perturbation theory with PBEsol+U, on the crystal as relaxed in that, with a U of 3.9 eV on Mn.", "The strongest bonds set the cubic forces' share, which says little of a loosely held atom.", "The carriers' medians are weighted by the heat that each mode carries, and that of the free path needn't be the product of the other two. These medians follow whichever modes still carry the heat, so more scattering can raise them.", "Branches are counted from the lowest at each wavevector.", "The phonons' mesh has 1,445 wavevectors, and a listed mode's share of the heat is that of all its equivalent wavevectors together. The modes nearest Γ also stand for the longer waves that the mesh misses, so their shares, and those of the lowest frequencies, depend on the mesh. The four-phonon rates are sampled at random, so the lifetime and share of a mode that is scattered mostly that way can be far off.", "Tunnelling between branches is in the conductivity, and is left out of the shares of the heat and of the medians.", "An element's sites are numbered in the order in which the structure lists them.", "The heat capacity and the diffusivity too are the vibrations' alone.", "Wavevectors q are in the reciprocal axes of the conventional cell.", "The remaining notes are on the crystal's structure and ground state.", "r²SCAN can choose the wrong magnetic order, or give one to a crystal that really has none."], "caution": "Some of these results are doubtful; see the notes after them.", "structure": {"cell": {"a": 3.825, "c": 12.655}, "sites": [["Zn", "1a", 0, 0, 0], ["Zn", "1a", 0, 0, 0.4919], ["Zn", "1b", "1/3", "2/3", 0.2459], ["Mn", "1b", "1/3", "2/3", 0.745], ["S", "1a", 0, 0, 0.307], ["S", "1a", 0, 0, 0.8152], ["S", "1b", "1/3", "2/3", 0.0609], ["S", "1b", "1/3", "2/3", 0.5542]], "relaxed_in": "r²SCAN", "starting_structure": "a calculated one from the Materials Project"}, "values": {"conductivity_W_per_m_K": 8.5, "conductivity_by_axis_W_per_m_K": {"a": 8.9, "b": 8.9, "c": 7.6}, "isotopically_pure_conductivity_W_per_m_K": 8.6, "conductivity_in_100_nm_grains_W_per_m_K": 4.5, "conductivity_by_axis_within_one_100_nm_grain_W_per_m_K": {"a": 4.8, "b": 4.8, "c": 3.8}, "frequency_below_which_heat_is_carried_in_100_nm_grains_cm-1": {"50%": 65, "90%": 132}, "percent_of_heat_by_the_lowest_three_branches_in_100_nm_grains": 52, "lattice_thermal_diffusivity_mm2_per_s": 4.2, "isochoric_heat_capacity_MJ_per_m3_K": 2.01, "heat_carriers": {"median_free_path_nm": 91, "median_speed_km_per_s": 2.5, "median_lifetime_ps": 37, "percent_of_heat_capacity_that_carries_half_the_heat": 0.85}, "frequency_below_which_heat_is_carried_cm-1": {"50%": 47, "90%": 110}, "percent_of_heat_by_frequency_cm-1": {"0 to 20": 8, "20 to 40": 27, "40 to 60": 28, "60 to 80": 19, "80 to 100": 7, "100 to 120": 4, "120 to 140": 4, "over 140": 4}, "percent_of_heat_by_branch": {"1": 22, "2": 23, "3": 23, "4": 8, "5": 5, "6": 2, "7 to 24": 17}, "modes_that_carry_the_most_heat": [{"branch": 3, "at": "q = (1/17, 0, 0)", "equivalent_wavevectors": 6, "frequency_cm-1": 31, "speed_km_per_s": 5.2, "lifetime_ps": 91, "percent_of_heat": 5.8}, {"branch": 3, "at": "q = (1/17, 0, 1/5)", "equivalent_wavevectors": 6, "frequency_cm-1": 41, "speed_km_per_s": 5.0, "lifetime_ps": 75, "percent_of_heat": 3.8}, {"branch": 3, "at": "q = (0, 1/17, 1/5)", "equivalent_wavevectors": 6, "frequency_cm-1": 42, "speed_km_per_s": 5.0, "lifetime_ps": 66, "percent_of_heat": 3.3}, {"branch": 2, "at": "q = (1/17, 0, 0)", "equivalent_wavevectors": 6, "frequency_cm-1": 16, "speed_km_per_s": 2.6, "lifetime_ps": 190, "percent_of_heat": 3.1}, {"branch": 1, "at": "q = (1/17, 0, 0)", "equivalent_wavevectors": 6, "frequency_cm-1": 16, "speed_km_per_s": 2.6, "lifetime_ps": 160, "percent_of_heat": 2.6}, {"branch": 3, "at": "q = (0, 0, 1/5)", "equivalent_wavevectors": 2, "frequency_cm-1": 32, "speed_km_per_s": 5.9, "lifetime_ps": 69, "percent_of_heat": 1.8}, {"branch": 1, "at": "q = (0, 1/17, 1/5)", "equivalent_wavevectors": 6, "frequency_cm-1": 20, "speed_km_per_s": 2.5, "lifetime_ps": 140, "percent_of_heat": 1.7}, {"branch": 2, "at": "q = (1/17, 1/17, 1/5)", "equivalent_wavevectors": 12, "frequency_cm-1": 31, "speed_km_per_s": 2.6, "lifetime_ps": 75, "percent_of_heat": 1.6}], "heat_capacity_weighted_anharmonic_linewidth_percent_of_frequency": 4.0, "cubic_forces_at_classical_thermal_displacements_percent_of_harmonic": 30, "four_phonon_percent_of_heat_carrying_phonons_scattering": 34, "tunnelling_percent_of_conductivity": 2}, "ground_state": {"method": "r²SCAN", "program": "dft", "energy_above_hull_meV_per_atom": 10, "magnetic_order": "antiferromagnetic"}, "notes_on_the_results": {"notes": ["The forces are those of the antiferromagnetic state that was calculated, at 0 K. Its spins then have less symmetry than the crystal, so the fit averages the force constants over their domains, and misses the harmonic forces by 2.1%. Heat that the spins carry is left out, and so is their scattering of phonons. That scattering would lower the lattice's part, above all where the spins are disordered. In our test at 300 K, MnF₂, MnO and MnTe, and NiO and Fe₂O₃ with a U, came out at 0.7 to 1.4 times their measured conductivities, but Cr₂O₃ at 3.4 times.", "The conductivity would be 68% higher without four-phonon scattering, and unchanged in the relaxation-time approximation. The rise without four-phonon scattering is more than those collisions' share suggests, partly since it rests on modes with little other scattering, which are sampled coarsely.", "Our own correction for the longest sound waves, which phono3py's mesh samples poorly, gives 12% of the conductivity.", "The grains' walls are taken to scatter every phonon. The conductivity in grains includes 0.19 W/(m K) of tunnelling, which was calculated again with the walls' scattering added to the modes' widths. The values by axis within one grain include tunnelling.", "By the fitted force constants, the lowest optical mode at Γ is 52 cm⁻¹, moving the atoms mostly perpendicular to c, with 55% of its kinetic energy on Zn (32% on Zn2 and 18% on Zn1), 30% on S (13% on S4) and 15% on Mn; and the lowest mode of the waves that double the cell, at A, is 28 cm⁻¹, moving the atoms mostly perpendicular to c, with 66% of its kinetic energy on Zn (28% on Zn3 and 22% on Zn1) and 32% on S (13% on S1 and 11% on S3). Under 40 cm⁻¹ the fit can be off by tens of cm⁻¹, and can hide a weak instability. A mode can be low because its atoms are heavy, so these shares needn't show which atom is held most loosely.", "At 600 K its phonons are strongly damped. Heat then also shifts their frequencies, which is left out, and can change the value by a third or more.", "A separate calculation of its harmonic spectrum, by frozen waves, found no imaginary mode at its own wavevectors.", "The remaining notes are on the crystal's structure and ground state.", "A non-collinear magnetic order, of which none was calculated, is likely to be lower.", "In its magnetic order, a distortion shifts atoms by up to 0.03 Å, which is averaged out in the structure that is given.", "Without a U, the gap in r²SCAN of a compound with moments on an open d shell can be several times too narrow."]}, "run_times": {"this_property": ["Drawing of randomly displaced supercells: 2 s on 4 vCPUs (AMD EPYC).", "r²SCAN single point, 48 runs (spin-polarised): from 34 s (96 atoms, 3 k-points) to 2.6 min (160 atoms, 2×2×2 k-mesh) on 16 vCPUs, summing to 56 min.", "PBEsol+U single point, 2 runs (32 atoms, spin-polarised): 34 s (18 k-points) and 2.4 min (64 k-points) on 4 vCPUs (Intel Xeon).", "PBEsol+U relaxation (32 atoms, 18 k-points, spin-polarised, 5 steps): 57 s on 4 vCPUs (Intel Xeon Platinum 8488C).", "PBEsol+U single point with band energies, 2 runs (32 atoms, 64 k-points, spin-polarised): 36 s (bands at 5 k-points) and 44 s (bands at 44 k-points) on 16 vCPUs (AMD EPYC).", "PBEsol+U DFPT permittivity and Born charges with their ground state (32 atoms, 25 k-points, further k-points of its own for the field's response, spin-polarised): 3.2 min on 16 vCPUs (AMD EPYC).", "phono3py and FourPhonon, phonon Boltzmann transport with three-phonon scattering and randomly sampled four-phonon processes, after a fit of force constants to given forces (8 atoms, 1,445 three-phonon q-points): 4.9 min on 16 vCPUs (AMD EPYC).", "Together these used 18 vCPU-hours."]}}